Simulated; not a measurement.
{"property": "core-level binding energies and their shifts (XPS)", "surface": "α-cristobalite SiO₂(101) with 4.9 single silanols per nm²", "species": "What this step leaves on the surface.", "step": "Co-reactant's ligand exchange, on α-cristobalite SiO₂(101) with 4.9 single silanols per nm²: first ZrCp(NMe₂)₃ binds at O–H and loses NMe₂ as HNMe₂; and in this step NH₃ replaces the grafted group's NMe₂ with NH₂, releasing HNMe₂", "equation": "O–Zr(C₅H₅)(NMe₂)₂* + NH₃ → O–Zr(C₅H₅)(NH₂)(NMe₂)* + HNMe₂", "notation": "A star marks what is bound to the surface. The atoms before a grafted atom count the surface's hydrogens that its ligands have taken, and it may be bonded to more. Cp is cyclopentadienyl and NMe₂ is dimethylamido.", "molecules": ["ZrCp(NMe₂)₃, (cyclopentadienyl)tris(dimethylamido)zirconium", "NH₃, ammonia", "HNMe₂, dimethylamine"], "structure_from": "r²SCAN+rVV10 in our DFT code relaxed it, after a search with a learned potential. In that functional the step's energy is +0.12 eV, where a negative one is downhill. That doesn't show that the step occurs, and the product may have lower forms.", "series": ["Core levels after a step on several surfaces: first ZrCp(NMe₂)₃ binds at X–H and loses NMe₂ as HNMe₂; and in this step NH₃ replaces the grafted group's NMe₂ with NH₂, releasing HNMe₂, changing the surface", "Core levels after a step on α-cristobalite SiO₂(101) with 4.9 single silanols per nm²: first M(C₅H₅)(NMe₂)₃ binds at O–H and loses NMe₂ as HNMe₂; and in this step NH₃ replaces the grafted group's NMe₂ with NH₂, releasing HNMe₂, changing the central atom M", "Core levels after a step on α-cristobalite SiO₂(101) with 4.9 single silanols per nm²: first a precursor of Zr binds at O–H and loses NMe₂ as HNMe₂; and in this step NH₃ replaces the grafted group's NMe₂ with NH₂, releasing HNMe₂, changing the rest of the precursor", "Core levels after a step on α-cristobalite SiO₂(101) with 4.9 single silanols per nm²: first ZrCp(NMe₂)₃ binds at O–H and loses NMe₂ as HNMe₂; and in this step NH₃ replaces the grafted group's L with NH₂, releasing HL, changing which ligand L reacts", "Core levels after a step on α-cristobalite SiO₂(101) with 4.9 single silanols per nm²: first ZrCp(NMe₂)₃ binds at O–H and loses NMe₂ as HNMe₂; and in this step HY replaces the grafted group's NMe₂ with Y, releasing HNMe₂, changing the molecule HY"], "slab": "The slab was cut from the bulk crystal, with two sheets of tetrahedra. Its lowest layers are held at the bulk's places, and their cut bonds are capped with H. Its top was annealed with the learned potential PET-MAD-S 1.6, and r²SCAN+rVV10 then chose among several forms. Here its cell has 64 O, 32 Si, 28 H, Zr, 7 C and 2 N in all, on 1.63 nm², which makes 0.61 of the added species per nm².", "definition": "A binding energy is the energy that takes one electron out of that atom's core shell, with the other electrons relaxed and the nuclei held, as in the main line of an X-ray photoelectron spectrum (XPS). It counts from the clean face's vacuum level, with the substrate's own lines held where they are on the clean face, as spectra are aligned in practice. A measured spectrum counts from the sample's Fermi level, and so lies several eV lower, so it's the distances between the lines here, the substrate's included, that compare with one. A shift is this line less the other, so that a positive one is a higher binding energy. Its initial-state part is the change in the depth of the shell's Kohn–Sham level without a hole, and its final-state part is the rest, which is negative where the hole is better screened. Satellites, multiplets and vibrations are left out.", "method": "Plane-wave PAW DFT in VASP 6.6.1, in r²SCAN, HSE06 and PBEsol, all on that one structure, with a cutoff of 450 eV, real-space projectors, Gaussian smearing of 0.05 eV, the Γ point, and the Coulomb kernel cut off across the vacuum. The PAW files are O, Si_GW, H, Zr_sv, C and N_GW. Each energy is the difference of two self-consistent total energies, with and without the hole (ΔSCF). The hole is spherical and has no spin, and the rest of the core is frozen. The runs have no spin. The electron leaves the slab. Our own classical correction turns the thin slab, with a hole in every cell, into a thick solid with one hole. It treats the hole as a charge in a layered dielectric (after Komsa and Pasquarello, Phys. Rev. Lett. 110, 095505, 2013), whose permittivity is the slab's own answer to a field in r²SCAN. With a hole the bands' fillings are held, with few or no empty bands, so VASP's warnings of too few bands and of their order are expected. The energy is minimised until a step gains under 3 meV, or for at most 16 steps (twice, if those still gain over 30), in PBEsol from the ground state's orbitals, and then in each other functional from the last one's. That aims at the state which grows out of the ground state, though where the hole pulls an empty level down, electrons can drift into it. Charges are Bader's, from critic2, and count the hole's own. They're only a rough guide to a shift, since a hole makes its atom's basin swell, and the border between two atoms of one element moves easily. So a species' gain of Bader electrons overstates what the hole draws from the slab, most of all where its atom is bonded to the surface. A bond here is a distance within about 0.4 Å of the sum of two covalent radii.", "scale": "The calculation gives only differences, so each functional is made to match one measured line of each element, which no shift depends on: Zr 3d5/2 at 178.8 eV from the Fermi level in zirconium (as given by the X-Ray Data Booklet), with HSE06 made to match r²SCAN on ZrCl4 gas instead; N 1s at 405.52 eV in NH3 gas (as given by Jana and Herbert, 2023); C 1s at 290.84 eV in CH4 gas (as given by Wang and Chong, 2025); O 1s at 539.9 eV in H2O gas (as given by Ozaki et al., 2016); Si 2p3/2 at 107.1 eV in SiH4 gas (our estimate from the 107.3 eV that Ozaki et al., 2016 give for Si 2p, which we take for the doublet's centre). ", "known_errors": "Our lab check was on OH, water and small molecules on oxides, half of them on TiO₂. r²SCAN missed 14 measured shifts between two lines of one element in one sample by 0.30 eV on average, or 11% of their mean size (HSE06 by 0.31 eV and PBEsol by 0.29 eV), and by 1.1 at most, and had the right sign in 14 of the 14 of 0.2 eV or more. It missed 4 distances between lines of unlike elements by 0.34 eV on average, or 0.16% (HSE06 by 0.26 eV and PBEsol by 0.53 eV), and by 0.5 at most. That met our own marks. It had no case like this one, with such a species on this sort of substrate, so these values' errors may be larger. A transition metal's own line in a compound is less sure: r²SCAN missed 6 measured shifts of Ti, Cr, Fe and Co between gases by 0.45 eV on average, or 18% (HSE06 by 0.30 eV). The scale of Zr is set in a metallic crystal, and carries over to other materials less well. On such scales r²SCAN's binding energies of gases were off from measurements by -0.1 to +0.1 eV for Sn, -1.2 to -0.3 eV for Ti, -1.1 to -0.3 eV for Cr, +0.3 to +0.4 eV for Fe and +0.2 to +0.9 eV for Co (at most 0.3%), and no other element was tested. A distance between such a line and another element's has that error too, and shifts between like compounds should be surer. On the molecules by which we chose the PAW files, r²SCAN's shifts differed on average from those of all-electron PySCF, whose whole core relaxes, by 0.05 eV for Zr (2%; 4 molecules; 0.05 eV in the final-state part alone), 0.04 eV for N (1%; 8 molecules; 0.02 eV in the final-state part alone), 0.05 eV for C (1%; 10 molecules; 0.03 eV in the final-state part alone), 0.03 eV for O (2%; 8 molecules; 0.05 eV in the final-state part alone) and 0.18 eV for Si (7%; 6 molecules; 0.11 eV in the final-state part alone). In tests on a few insulators and semiconductors, a line moved by 0.03 eV on average and 0.16 at most with the holes twice as far apart, at the same coverage (21 holes, in PBEsol); by 0.03 eV on average and 0.10 at most with a thicker slab (9 holes, in PBEsol); by 0.01 eV on average and 0.08 at most with a finer k-mesh (15 holes, in PBEsol); by 0.03 eV on average and 0.13 at most with a cutoff of 600 eV and exact projectors (9 holes, in r²SCAN). Between our thin slabs of one compound, the distance of the substrate's own lines from each other varies by up to about 0.4 eV (0.7 in SrTiO₃). No shift of a surface species from a free molecule was checked against measurements, and such a one also has the error of the face's vacuum level. The lines are for this coverage, and include the field of the species in the other cells. In three PBEsol tests outside metals, a quarter of the coverage moved a line by 0.14 to 0.37 eV, or 14 to 27% of the species' change to the vacuum level. A line also depends on its structure: bonds 0.02 Å shorter moved one molecule's Hf 4f by 0.22 eV.", "doubts_on_the_structure": ["Each line's atom is described by its bonds in the structure that was used."], "substrate": {"about": "Its own lines are of a hole on one atom near the clean slab's middle, which is only 4 Å under its outermost atoms, moved by their initial-state shifts to the mean of that element's atoms there.", "binding_energy_eV": {"Si 2p3/2": {"r²SCAN": 108.64, "HSE06": 108.69, "PBEsol": 108.4}, "O 1s": {"r²SCAN": 537.97, "HSE06": 537.95, "PBEsol": 537.94}}, "electronic_permittivity_in_the_slab's_middle_in_r²SCAN": 2.2, "change_of_the_vacuum_level_from_the_clean_face's_in_r²SCAN_eV": -0.7}, "lines": [{"line": "Zr 3d5/2", "atom": "Zr1", "which_is": "Zr in C7H13N2Zr, bonded to 2 N and 5 C, and to O of the surface", "atoms_like_it_with_itself": 1, "bond_lengths_ang": {"N": [2.03, 2.12], "C": [2.5, 2.5, 2.53, 2.54, 2.56], "surface O": [1.99]}, "height_over_the_clean_face's_outermost_heavy_atom_ang": 1.7, "binding_energy_eV": {"r²SCAN": 186.51, "HSE06": 186.44, "PBEsol": 186.22}, "shifts": [{"from": "free ZrCp(NMe2)3's Zr bonded to 3 N and 5 C", "eV": {"r²SCAN": 1.05, "HSE06": 1.04, "PBEsol": 1.03}, "initial-state_part_in_r²SCAN_eV": 1.34, "final-state_part_in_r²SCAN_eV": -0.29}], "in_r²SCAN": {"bader_charge_without_and_with_the_hole_e": [2.36, 2.28], "species'_gain_of_bader_electrons_with_the_hole": 0.21, "correction_for_the_hole's_images_already_included_eV": 2.27}}, {"line": "N 1s", "atom": "N2", "which_is": "N in C7H13N2Zr, bonded to 2 H and Zr", "atoms_like_it_with_itself": 1, "bond_lengths_ang": {"H": [1.01, 1.02], "Zr": [2.12]}, "hydrogen_bonds": ["accepted from O, 1.70 Å from the H"], "height_over_the_clean_face's_outermost_heavy_atom_ang": 1.7, "binding_energy_eV": {"r²SCAN": 403.36, "HSE06": 403.38, "PBEsol": 403.42}, "shifts": [{"from": "free NH3's N bonded to 3 H", "eV": {"r²SCAN": -2.16, "HSE06": -2.14, "PBEsol": -2.1}, "initial-state_part_in_r²SCAN_eV": 0.23, "final-state_part_in_r²SCAN_eV": -2.39}], "in_r²SCAN": {"bader_charge_without_and_with_the_hole_e": [-1.42, -1.3], "species'_gain_of_bader_electrons_with_the_hole": 0.15, "correction_for_the_hole's_images_already_included_eV": 2.25}}, {"line": "C 1s", "atom": "C3", "which_is": "C in C7H13N2Zr, bonded to 3 H and N", "atoms_like_it_with_itself": 2, "bond_lengths_ang": {"H": [1.09, 1.1, 1.1], "N": [1.44]}, "height_over_the_clean_face's_outermost_heavy_atom_ang": 3.8, "binding_energy_eV": {"r²SCAN": 291.28, "HSE06": 291.3, "PBEsol": 291.25}, "shifts": [{"from": "free ZrCp(NMe2)3's C bonded to 3 H and N", "eV": {"r²SCAN": 0.47, "HSE06": 0.49, "PBEsol": 0.45}, "initial-state_part_in_r²SCAN_eV": 0.87, "final-state_part_in_r²SCAN_eV": -0.4}], "in_r²SCAN": {"bader_charge_without_and_with_the_hole_e": [0.43, -0.72], "species'_gain_of_bader_electrons_with_the_hole": 0.09, "correction_for_the_hole's_images_already_included_eV": 2.39}}, {"line": "N 1s", "atom": "N4", "which_is": "N in C7H13N2Zr, bonded to 2 C and Zr", "atoms_like_it_with_itself": 1, "bond_lengths_ang": {"C": [1.44, 1.46], "Zr": [2.03]}, "height_over_the_clean_face's_outermost_heavy_atom_ang": 2.6, "binding_energy_eV": {"r²SCAN": 403.47, "HSE06": 403.48, "PBEsol": 403.64}, "shifts": [{"from": "free ZrCp(NMe2)3's N bonded to 2 C and Zr (the mean of 3 such atoms, at 402.79 eV in r²SCAN, which lie from 402.59 to 402.92)", "eV": {"r²SCAN": 0.68, "HSE06": 0.67, "PBEsol": 0.65}, "initial-state_part_in_r²SCAN_eV": 1.19, "final-state_part_in_r²SCAN_eV": -0.51}], "in_r²SCAN": {"bader_charge_without_and_with_the_hole_e": [-1.3, -1.21], "species'_gain_of_bader_electrons_with_the_hole": 0.12, "correction_for_the_hole's_images_already_included_eV": 2.3}}, {"line": "C 1s", "atom": "C5", "which_is": "C in C7H13N2Zr, bonded to H, 2 C and Zr", "atoms_like_it_with_itself": 5, "bond_lengths_ang": {"H": [1.08], "C": [1.42, 1.42], "Zr": [2.5]}, "height_over_the_clean_face's_outermost_heavy_atom_ang": 3.0, "binding_energy_eV": {"r²SCAN": 290.22, "HSE06": 290.34, "PBEsol": 290.26}, "shifts": [{"from": "free ZrCp(NMe2)3's C bonded to H, 2 C and Zr", "eV": {"r²SCAN": 0.39, "HSE06": 0.39, "PBEsol": 0.37}, "initial-state_part_in_r²SCAN_eV": 0.82, "final-state_part_in_r²SCAN_eV": -0.43}], "in_r²SCAN": {"bader_charge_without_and_with_the_hole_e": [-0.24, -1.29], "species'_gain_of_bader_electrons_with_the_hole": 0.1, "range_of_the_like_atoms'_initial-state_shifts_from_this_one_eV": [-0.18, 0.01], "correction_for_the_hole's_images_already_included_eV": 2.31}}, {"line": "O 1s", "atom": "O6", "which_is": "surface O bonded to Si, and to Zr of the species", "atoms_like_it_with_itself": 1, "bond_lengths_ang": {"Si": [1.6], "species Zr": [1.99]}, "height_over_the_clean_face's_outermost_heavy_atom_ang": -0.3, "binding_energy_eV": {"r²SCAN": 536.44, "HSE06": 536.4, "PBEsol": 536.48}, "shifts": [{"from": "the substrate's own line", "eV": {"r²SCAN": -1.54, "HSE06": -1.55, "PBEsol": -1.46}, "initial-state_part_in_r²SCAN_eV": -0.78, "final-state_part_in_r²SCAN_eV": -0.76}], "in_r²SCAN": {"bader_charge_without_and_with_the_hole_e": [-1.49, -0.85], "correction_for_the_hole's_images_already_included_eV": 2.14}}], "agreement_of_the_functionals": {"shifts_whose_sign_they_agree_on": 6, "shifts_whose_sign_they_disagree_on": 0, "their_mean_span": "0.04 eV, or 4% of the shifts' mean size"}, "clean_face's_top_atoms'_binding_energies_in_r²SCAN_eV": ["O bonded to H and Si, 0.3 Å deep: 538.52", "O bonded to 2 Si, 1.3 Å deep: 538.13", "O bonded to 2 Si, 1.9 Å deep: 538.04", "O bonded to 2 Si, 2.9 Å deep: 537.98"], "structure": {"about": "In Å, with z along the outward normal. The atoms with lines are numbered, and the rest of the species and the slab's nearest atoms follow.", "cell_ang": [[12.857, 0.0, 0.0], [-2.052, 12.692, 0.0], [0.0, 0.0, 23.0]], "atoms": ["Zr1 0.00 0.00 0.00", "N2 0.91 1.92 0.03", "C3 -2.51 0.03 2.12", "N4 -1.76 0.38 0.94", "C5 1.91 -0.98 1.29", "O6 -0.30 -0.19 -1.96", "C 1.75 -1.78 0.13", "C 0.53 -2.48 0.23", "C -0.08 -2.10 1.45", "C 0.77 -1.18 2.11", "H 2.43 -1.86 -0.71", "H 0.12 -3.15 -0.50", "H -1.04 -2.45 1.81", "H 0.58 -0.70 3.05", "H 2.74 -0.33 1.50", "C -2.54 1.22 0.04", "H -3.47 0.73 -0.28", "H -1.97 1.43 -0.88", "H -2.79 2.18 0.50", "H -1.90 -0.55 2.81", "H -2.84 0.94 2.65", "H -3.41 -0.55 1.87", "H 0.86 2.52 0.84", "H 1.86 1.97 -0.32", "Si -0.30 -0.75 -3.45", "H 0.05 2.91 -1.06", "H -2.71 3.27 -1.78", "O 3.74 -3.29 -1.98", "H 4.12 -0.07 -1.19", "O 3.39 0.41 -1.58", "O -0.55 3.51 -1.62", "O 0.58 -2.10 -3.56", "O 0.31 0.36 -4.48", "O -1.79 -1.16 -3.92", "O -3.63 3.20 -2.06", "H 4.66 -3.27 -1.68", "O -0.56 -4.47 -3.02", "O -3.09 1.07 -3.58", "O 2.28 1.83 -3.43", "Si -3.87 2.48 -3.50", "Si 3.63 1.02 -3.07", "O -4.27 -1.25 -3.00", "Si 1.09 1.78 -4.53", "Si 0.48 -3.66 -3.96"]}, "run_times": ["the ground state of a slab in VASP, in PBEsol and then r²SCAN and then HSE06, with its answer to a field (134 atoms): 1,350 s on 16 vCPUs (AMD EPYC).", "a core hole of a slab in VASP, in PBEsol and then r²SCAN and then HSE06, 6 runs (134 atoms): 681 to 1,379 s each on 16 vCPUs (AMD EPYC, Intel Xeon)."]}